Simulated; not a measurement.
{"formula": "K2CeGe2O6", "space_group": "C2/m", "property": "orbital make-up of the electronic states", "method": {"name": "r²SCAN+U (U = 1 eV on Ce), with Löwdin's projections of the states", "program": "dft", "known_error": "We haven't tested it with a U on an f shell, and without a U another choice of orbitals often changes a share by 10 to 60% of itself, and typically moves a centre by 0.1 eV, or by 0.3 for an early metal's d and 0.7 for a metal's p."}, "notes": ["The DFT code projects the states on free atoms' orbitals, made orthogonal by Löwdin's method, and our own script averages over energy, so counts and shares are approximate.", "A shell's centre is the mean energy of the middle 80% of its filled states, over all its element's atoms, and its marks are the means around their 10% and 90% points. Its count includes its share of the bonds, so a formally empty shell has one too.", "What a shell has below the lowest energy that is counted, as in the 2s bands of N, O and F, is left out, so its count can be short.", "Energies are from the valence-band top, and states are counted down to −12 eV, or −17 for K 3p and Ge 4s. A shell may have gaps between its marks, so its centre is a mean and needn't be a level. Weight in a distant band can pull a mark far out, and the centre too.", "The U lowers the filled states of the shell that it acts on and raises the empty ones, so these figures depend on its size.", "The shares of the highest filled and the lowest empty state are means over any states that are degenerate with them. Those within 0.3 eV can differ, since a flatter band nearby can outweigh that state.", "The rest of the states lies in shells that aren't named, such as most elements' outer s, or in no orbital, as between the atoms. Most metals' empty p shells aren't projected on, so their neighbours' counts and shares take in part of that weight.", "The d shell of Ce is wide enough to take in part of the neighbours' states, so its weight in the filled states can be too high.", "These states are calculated without spin–orbit coupling, which would split Ce 4f.", "The remaining notes are on the crystal's structure and ground state.", "In our tests on UO₂, CeO₂ and CeF₃, the gap in r²SCAN+U was about 1 to 3 eV too narrow (against the measured gaps in Chen and Kaltsoyannis, J. Phys. Chem. C 126, 11426, 2022; Lukens et al., Chemical Science, 2023; and Itoh et al., Journal of Luminescence, 2009)."], "values": {"filled_shells": {"K 3p": {"electrons_per_atom": 6.0, "centre_eV": -12.4, "lower_mark_eV": -12.5, "upper_mark_eV": -12.3}, "Ce 5d": {"electrons_per_atom": 1.5, "centre_eV": -3.17, "lower_mark_eV": -5.5, "upper_mark_eV": -1.6}, "Ce 4f": {"electrons_per_atom": 0.8, "centre_eV": -1.82, "lower_mark_eV": -3.7, "upper_mark_eV": -0.3}, "Ge 4s": {"electrons_per_atom": 0.8, "centre_eV": -7.01, "lower_mark_eV": -10.6, "upper_mark_eV": -2.3}, "Ge 4p": {"electrons_per_atom": 1.3, "centre_eV": -3.7, "lower_mark_eV": -6.1, "upper_mark_eV": -1.1}, "O 2p": {"electrons_per_atom": 4.9, "centre_eV": -2.35, "lower_mark_eV": -4.7, "upper_mark_eV": -1.1}}, "shares_within_0.3_eV_of_the_valence_band_top_percent": {"O 2p": 61, "Ge 4p": 13, "Ce 4f": 9, "Ge 4s": 7, "Ce 5d": 2, "the rest": 7}, "shares_within_0.3_eV_of_the_conduction_band_bottom_percent": {"Ce 4f": 97, "O 2p": 2, "the rest": 1}, "shares_of_the_highest_filled_state_percent": {"O 2p": 60, "Ce 4f": 12, "Ge 4p": 12, "Ge 4s": 8, "the rest": 9}, "shares_of_the_lowest_empty_state_percent": {"Ce 4f": 100}}, "structure": {"cell": {"a": 10.193, "b": 5.999, "c": 7.026, "beta": 122.43}, "sites": [["K", "4i", 0.2078, 0, 0.686], ["Ce", "2a", 0, 0, 0], ["Ge", "4i", 0.458, 0, 0.3034], ["O", "4i", 0.2541, 0, 0.1278], ["O", "8j", 0.0365, 0.2595, 0.2556]], "relaxed_in": "r²SCAN+U (U = 1 eV on Ce)", "starting_structure": "a calculated one from the Alexandria database"}, "ground_state": {"method": "r²SCAN+U", "program": "dft", "energy_above_hull_meV_per_atom": 25, "magnetic_order": "none"}, "notes_on_the_results": {"notes": ["The highest energy at which K 3p holds most of the states is −12.30 eV, and the next band begins 4.00 eV above that."]}, "run_times": {"this_property": ["r²SCAN+U single point with density of states (11 atoms, 6×6×6 k-mesh, 12×12×12 k-mesh for the density of states): 42 s on 16 vCPUs (Intel Xeon)."]}}